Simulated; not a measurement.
{"step": "Si–H + H₂O → Si–OH + H₂", "site": "a dangling bond on Si, backed by three Si", "place": "0.9 Å into the Si from interface 1, the upper (001) face of Si under Al₂O₃", "stack": "Al₂O₃ on Si(001)", "series": ["a molecule that takes the H off one passivated site (at H108, a dangling bond on Si, backed by three Si) in a stack of Al₂O₃ on Si(001), by the molecule", "the step X–H + H₂O → X–OH + H₂ (X is the site's own atom), at the dangling bonds in a stack of Al₂O₃ on Si(001)"], "model": "The clean cell has 255 atoms and is 10.9 × 10.9 Å in the plane. It repeats 17 Å of Si and 15 Å of amorphous Al₂O₃, with no vacuum. The cell is a periodic stack of 17 Å of Si(001), at its own r²SCAN lattice in the plane, and 15 Å of amorphous Al₂O₃, of about 3.2 g/cm³. The channel's two faces have 24 Si–O and 4 Si–H bonds, and 2 Si–Si between their own atoms. The film has just enough oxygen to close every shell. The learned potentials NEP89 and PET-MAD melted the film and cooled it over about 110 ps, with restraints that kept the faces' chosen bonds, the layers and a small dipole, and kept it from crystallising. It was chosen from several such quenches for a clean gap and a weak field in the channel, in r²SCAN. r²SCAN made and undid 12 defects in it, to let it settle, and relaxed its atoms and its period. A real interface has many local structures, and this is only one model. The disorder of so small a cell leaves a built-in field of about 0.7 V/nm in the film, in HSE06, which shifts its levels with depth.", "method": "Plane-wave PAW DFT in our DFT code, with waves that fade out about a cutoff of 510 eV and end at 561, the one k-point (¼, ¼, ¼) and 0.01 eV of Gaussian smearing. A model of springs sketched routes for this step, with its possible partners and the sides from which they meet. PET-MAD and another learned potential followed those, and proposed 3 routes. The meta-GGA r²SCAN took a single point at each one's top, and relaxed the ends of each, with all atoms free in a fixed lattice. It ran a climbing-image nudged elastic band of five inner images on 2 of them, and the one with about the lowest top is given, with a preference for the named bonds and for low ends. The screened hybrid HSE06 then relaxed that route's ends and band again. The values in the double range-separated hybrid HISS are single points on HSE06's structures. The values in r²SCAN+rVV10 and the GGA RPBE are single points on r²SCAN's structures. The periodic images of each stage's fitted dipole are removed by this study's own model of layered dielectrics. Every functional's start, top and end were solved with a search for lower electronic states. This is one step at one site of one model, and another mechanism can be lower. The energies have no vibrations, tunnelling or temperature.", "known_errors": "Against 10 measured activation energies of H₂'s reaction with dangling bonds and of the H's loss, with zero-point terms, HSE06 was 0.35 eV off on average (16% of their size). That missed our marks, but beat predicting no change between like cases. The others' mean misses were: HISS 0.36 eV (17%), r²SCAN 0.39 eV (18%). At the Si and Ge of a channel, its barriers counted from H₂ in the gas were on average 0.33 eV too low (21%), and its energies to free an H atom 0.48 eV too high (18%). Some of the measured barriers count from H₂ dissolved in the oxide, which could move that first error by 0.1 eV (6%) either way. Those are all in Si, SiGe, SiC or SiO₂, and no other material's, passivant's or step's energy was checked. In 162 cases drawn at random, a wider search from another seed found a top over 0.1 eV lower in r²SCAN for 11, by up to 1.05 eV (65% of its barrier). In 124 cases, VASP's r²SCAN barrier on the same structures differed by 0.01 eV on average (0.9%).", "notes": ["In HSE06 the program warned that an end may lie above its minimum, which would make the barrier from it too low.", "In HSE06 the path passes a well of at least 0.43 eV, so it is more than one step, and only one of its tops was climbed.", "In HSE06 the path dips at least 0.43 eV under its end on that side of the top, so the barrier from that dip is higher.", "HSE06's band came to another top than r²SCAN's, with an atom over 0.7 Å away. So their barriers differ by the route as well as by the functional, and the top's vibrations aren't those of HSE06's."], "conventions": "The reaction energy is the end's less the start's. Each is this route's own local minimum, with the reactants or the products side by side, and their lowest form can lie well under it. Atoms keep their numbers in the clean stack, but for added ones and the site's own H, which follow those, and z runs across the layers. Each near atom is given in one periodic image, so a bond may cross the cell's edge. An IAO charge is an atom's charge in our DFT code's intrinsic atomic orbitals.", "bonds_in_HSE06": {"broken": ["Si97–H256", "O257–H259"], "formed": ["Si97–O257", "Al127–O257", "H256–H259"]}, "barrier_eV": {"HSE06": 0.63, "HISS": 0.76, "r²SCAN": 1.62, "r²SCAN+rVV10": 1.61, "RPBE": 1.48}, "reverse_barrier_eV": {"HSE06": 0.91, "HISS": 1.08, "r²SCAN": 1.92, "r²SCAN+rVV10": 1.9, "RPBE": 1.69}, "reaction_energy_eV": {"HSE06": -0.28, "HISS": -0.32, "r²SCAN": -0.31, "r²SCAN+rVV10": -0.29, "RPBE": -0.21}, "eV over the neutral passivated site alone and H₂O in the gas": {"start": {"HSE06": 0.3, "HISS": 0.24, "r²SCAN": 0.09, "r²SCAN+rVV10": -0.14, "RPBE": 0.85}, "top": {"HSE06": 0.93, "HISS": 1.0, "r²SCAN": 1.71, "r²SCAN+rVV10": 1.47, "RPBE": 2.33}, "end": {"HSE06": 0.02, "HISS": -0.08, "r²SCAN": -0.22, "r²SCAN+rVV10": -0.43, "RPBE": 0.64}}, "agreement_of_the_functionals": {"all_give_the_reaction_energy_one_sign": true}, "paths": {"HSE06": {"distance_along_it_angstrom": [0.0, 1.86, 3.95, 6.09, 7.84, 9.52, 10.67], "uncorrected_energy_eV": [0.0, 0.05, 0.69, -0.45, -0.04, -0.71, -0.29], "lengths_angstrom": {"Si97–H256": [1.49, 1.53, 1.61, 2.68, 2.86, 2.95, 2.66], "Si97–O257": [3.01, 1.76, 1.73, 1.7, 1.71, 1.61, 1.68], "Al127–O257": [3.76, 3.41, 3.05, 2.04, 1.93, 1.78, 1.94], "H256–H259": [2.72, 2.5, 2.25, 2.93, 1.45, 0.75, 0.75], "O257–H259": [0.97, 0.97, 0.98, 0.98, 1.01, 2.42, 3.07]}}, "r²SCAN": {"distance_along_it_angstrom": [0.0, 1.49, 2.53, 3.97, 5.33, 6.72, 8.07], "uncorrected_energy_eV": [0.0, 0.2, 0.32, 1.62, 0.59, 0.04, -0.31], "lengths_angstrom": {"Si97–H256": [1.49, 1.51, 1.51, 1.79, 2.52, 2.74, 2.65], "Si97–O257": [3.07, 2.0, 1.93, 1.79, 1.65, 1.67, 1.69], "Al127–O257": [3.78, 3.33, 3.28, 3.27, 3.11, 2.29, 1.95], "H256–H259": [2.69, 2.63, 2.26, 1.03, 0.74, 0.74, 0.75], "O257–H259": [0.97, 0.98, 0.97, 1.24, 2.03, 2.13, 3.07]}}}, "hydrogen's_vibrations_in_r²SCAN": {"moving_atoms_with_all_others_held": ["H256", "H259"], "harmonic_modes_per_cm": {"start": [511, 709, 818, 1235, 2136, 3433], "top": ["1340i", 572, 935, 1339, 1621, 1782], "end": [335, 414, 512, 683, 812, 4198]}, "zero_point_energy_to_add_eV": {"barrier": {"H": -0.161, "D": -0.114}, "reverse_barrier": {"H": -0.044, "D": -0.031}, "reaction_energy": {"H": -0.117, "D": -0.083}}}, "rates": {"about": "Estimates as (kT/h) exp(−barrier/kT), with any zero-point term above, and with no entropy or tunnelling. They are for atoms that already lie as at that end, so the supply of a reactant isn't in them. A barrier under 0.15 eV has none, nor has a path with no top between its ends, or an end that is held or that lies over a dip. The isotope ratio is from the harmonic partition functions of the modes above. An error of 0.1 eV is a factor of 18 at 125 °C, and of 6 at 400 °C.", "forward at 125 °C": {"log10_per_second": {"HSE06": 7.0, "HISS": 5.3, "r²SCAN": -5.5, "r²SCAN+rVV10": -5.4, "RPBE": -3.8}, "rate_over_that_with_D_for_every_moving_H": 4.4}, "forward at 400 °C": {"log10_per_second": {"HSE06": 9.6, "HISS": 8.7, "r²SCAN": 2.2, "r²SCAN+rVV10": 2.3, "RPBE": 3.3}, "rate_over_that_with_D_for_every_moving_H": 2.6}, "reverse at 125 °C": {"log10_per_second": {"r²SCAN": -10.8, "r²SCAN+rVV10": -10.6, "RPBE": -7.9}, "rate_over_that_with_D_for_every_moving_H": 2.3}, "reverse at 400 °C": {"log10_per_second": {"r²SCAN": -0.9, "r²SCAN+rVV10": -0.7, "RPBE": 0.8}, "rate_over_that_with_D_for_every_moving_H": 2.1}}, "electrons_in_HSE06": {"gap of Si, eV": 1.13, "start": {"iao_charges": {"H256": -0.09, "O257": -0.79, "H258": 0.36, "H259": 0.36, "Si97": 0.11}}, "top": {"iao_charges": {"H256": -0.21, "O257": -0.79, "H258": 0.38, "H259": 0.37, "Si97": 0.41}}, "end": {"iao_charges": {"H256": -0.02, "O257": -0.76, "H258": 0.4, "H259": 0.08, "Si97": 0.47}}}, "ends_in_HSE06": {"start": [{"atom": "H256", "bonds_angstrom": {"Si97": 1.495}}, {"atom": "O257", "bonds_angstrom": {"H259": 0.969, "H258": 0.989}, "bond_angles_degrees": [106.1]}, {"atom": "H258", "bonds_angstrom": {"O257": 0.989}}, {"atom": "H259", "bonds_angstrom": {"O257": 0.969}}, {"atom": "Si97", "bonds_angstrom": {"H256": 1.495, "Si94": 2.312, "Si91": 2.314, "Si98": 2.364}, "bond_angles_degrees": [97.6, 103.7, 107.0, 109.4, 113.9, 122.2]}], "end": [{"atom": "H256", "bonds_angstrom": {"H259": 0.753}}, {"atom": "O257", "bonds_angstrom": {"H258": 0.997, "Si97": 1.683, "Al127": 1.942}, "bond_angles_degrees": [83.4, 117.8, 123.8]}, {"atom": "H258", "bonds_angstrom": {"O257": 0.997}}, {"atom": "H259", "bonds_angstrom": {"H256": 0.753}}, {"atom": "Si97", "bonds_angstrom": {"O257": 1.683, "Si91": 2.312, "Si94": 2.316, "Si98": 2.396}, "bond_angles_degrees": [97.6, 106.3, 107.9, 108.0, 109.9, 124.0]}]}, "near_atoms_in_HSE06_angstrom": {"start": {"H259": [0.22, -2.1, -0.23], "O257": [1.11, -2.17, -0.59], "O245": [-1.05, 0.48, 1.47], "H258": [1.69, -1.6, -0.02], "H256": [1.34, 0.38, -0.35], "Si97": [1.63, 0.54, -1.81], "Al249": [-1.22, -1.37, 1.83], "O115": [-1.4, -2.23, 0.26], "O216": [2.54, -0.93, 1.18], "Al169": [0.01, 1.49, 2.48], "O205": [1.41, 1.96, 1.53], "O139": [0.33, -1.38, 2.66], "Al127": [2.68, 0.79, 1.11], "Si94": [-0.28, 1.55, -2.63], "Si102": [-1.84, 2.61, -1.11], "O113": [-1.52, 3.23, 0.33], "Si104": [-1.89, -2.91, -1.13], "Al214": [1.92, -2.23, 2.25], "Si91": [2.56, -1.33, -2.79], "O109": [3.24, 2.29, 0.06], "Si98": [3.27, 2.23, -1.61], "Al153": [2.12, 3.54, 1.09], "O213": [0.86, -3.8, 2.02], "Si96": [-0.18, -4.02, -2.44], "O105": [2.87, -4.14, -1.1], "Si100": [3.83, -2.89, -1.59], "O111": [4.66, -2.27, -0.36], "Si81": [1.05, 2.83, -4.12], "O248": [3.29, -3.51, 1.84], "O110": [1.51, 4.98, 0.06], "O239": [1.31, 4.56, 2.42], "Si89": [2.52, 4.09, -2.82], "Si99": [1.64, -5.18, -1.41]}, "top, those over 0.1 Å from the start": {"H259": [0.0, 0.0, 0.0], "O257": [0.66, -0.45, -0.56], "H258": [1.7, -0.91, 0.37], "H256": [1.05, 1.85, -0.74], "Si97": [1.37, 0.61, -1.72], "O216": [2.42, -0.89, 1.09], "O205": [1.5, 1.95, 1.63], "Al127": [2.8, 0.86, 1.17], "Si94": [-0.38, 1.61, -2.77], "Si91": [2.5, -1.26, -2.75], "O109": [3.33, 2.23, 0.07], "Si98": [3.22, 2.14, -1.63], "O105": [2.65, -3.96, -0.98], "Si100": [3.73, -2.83, -1.56]}, "end, those over 0.1 Å from the start": {"H259": [0.37, 3.04, -0.26], "O257": [1.4, 0.14, -0.27], "H258": [1.67, -0.77, 0.02], "H256": [0.93, 2.83, -0.73], "Si97": [1.58, 0.53, -1.9], "O115": [-1.25, -2.22, 0.23], "O216": [2.71, -1.08, 1.25], "O205": [1.5, 1.95, 1.71], "Si91": [2.57, -1.3, -2.9], "O105": [2.65, -3.87, -1.08], "O110": [1.62, 5.06, 0.08]}}, "other_routes_in_r²SCAN": ["Its top lies 0.93 eV under the given one's, and in it O257–H258 also breaks and O216–H258 also forms."], "run_times": ["r²SCAN relaxation in our DFT code (255 atoms): 63 s on 16 vCPUs (AMD EPYC).", "r²SCAN single point with a search for lower states in our DFT code, 4 runs (255 to 258 atoms): 123 to 212 s each on 16 vCPUs (AMD EPYC, Intel Xeon, Intel Xeon 6975P-C).", "sketches of the reaction's routes from a model of springs: 5 s on 2 vCPUs (Intel Xeon).", "searches for saddles and their ends with a learned potential, and not DFT (258 atoms): 148 s on one shared H100.", "r²SCAN single point in our DFT code, 3 runs (258 atoms): 33 to 63 s each on 16 vCPUs (AMD EPYC, Intel Xeon).", "r²SCAN relaxation of a reaction's end in our DFT code, 6 runs (258 atoms): 87 to 276 s each on 16 vCPUs (AMD EPYC, Intel Xeon, Intel Xeon 6975P-C).", "search of the reaction's routes with the learned potential PET-MAD (258 atoms): 1,186 s on 16 vCPUs (AMD EPYC).", "r²SCAN elastic band in our DFT code, 2 runs (258 atoms): 1,277 to 3,720 s each on 16 vCPUs (Intel Xeon).", "HSE06 relaxation in our DFT code (255 atoms): 289 s on 16 vCPUs (AMD EPYC).", "HSE06 single point with a search for lower states in our DFT code (255 atoms): 433 s on 32 vCPUs (AMD EPYC).", "HSE06 relaxation of a reaction's end in our DFT code, 2 runs (258 atoms): 15 to 16 s each on one H100.", "HSE06 elastic band in our DFT code (258 atoms): 150 s on one H100.", "HSE06 single point with a search for lower states in our DFT code, 3 runs (258 atoms): 32 to 33 s each on one H100.", "HISS single point with a search for lower states in our DFT code, 3 runs (258 atoms): 47 to 49 s each on one H100.", "HISS single point with a search for lower states in our DFT code (255 atoms): 512 s on 32 vCPUs (AMD EPYC).", "RPBE single point with a search for lower states in our DFT code, 4 runs (255 to 258 atoms): 78 to 312 s each on 16 vCPUs (AMD EPYC, AMD EPYC 9755, Intel Xeon).", "r²SCAN+rVV10 single point with a search for lower states in our DFT code, 4 runs (255 to 258 atoms): 132 to 202 s each on 16 vCPUs (AMD EPYC, Intel Xeon, Intel Xeon 6975P-C).", "r²SCAN displacements of hydrogen in our DFT code, 3 runs (258 atoms): 218 to 545 s each on 16 vCPUs (AMD EPYC, Intel Xeon)."]}